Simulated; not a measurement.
{"formula": "Li4P2O8·4H2O", "space_group": "P2_1/c", "property": "orbital make-up of the electronic states", "method": {"name": "r²SCAN, with Löwdin's projections of the states", "program": "our DFT code", "known_error": "In our tests on 61 crystals, our DFT code and VASP agreed within 0.05 eV on a centre and 1 point on a share nine times in ten, but another choice of orbitals often changes a share by 10 to 60% of itself, and typically moves a centre by 0.1 eV, or by 0.3 for an early metal's d and 0.7 for a metal's p."}, "notes": ["Our DFT code projects the states on free atoms' orbitals, made orthogonal by Löwdin's method, and our own script averages over energy, so counts and shares are approximate.", "A shell's centre is the mean energy of the middle 80% of its filled states, over all its element's atoms, and its marks are the means around their 10% and 90% points. Its count includes its share of the bonds, so a formally empty shell has one too.", "What a shell has below the lowest energy that is counted, as in the 2s bands of N, O and F, is left out, so its count can be short.", "Energies are from the valence-band top, and states are counted down to −12 eV. A shell may have gaps between its marks, so its centre is a mean and needn't be a level. Weight in a distant band can pull a mark far out, and the centre too.", "The shares of the highest filled and the lowest empty state are means over any states that are degenerate with them. Those within 0.3 eV can differ, since a flatter band nearby can outweigh that state.", "The rest of the states lies in shells that aren't named, such as most elements' outer s, or in no orbital, as between the atoms. Most metals' empty p shells aren't projected on, so their neighbours' counts and shares take in part of that weight.", "The remaining notes are on the crystal's structure and ground state.", "The gap in r²SCAN is typically 20 to 30% too narrow, by our tests."], "values": {"filled_shells": {"H 1s": {"electrons_per_atom": 0.4, "centre_eV": -6.98, "lower_mark_eV": -7.6, "upper_mark_eV": -4.1}, "P 3p": {"electrons_per_atom": 1.1, "centre_eV": -4.66, "lower_mark_eV": -6.9, "upper_mark_eV": -2.5}, "O 2p": {"electrons_per_atom": 5.0, "centre_eV": -3.1, "lower_mark_eV": -7.1, "upper_mark_eV": -0.7}}, "shares_within_0.3_eV_of_the_valence_band_top_percent": {"O 2p": 99, "the rest": 1}, "shares_within_0.3_eV_of_the_conduction_band_bottom_percent": {"O 2p": 80, "P 3p": 3, "H 1s": 1, "the rest": 17}, "shares_of_the_highest_filled_state_percent": {"O 2p": 99, "the rest": 1}, "shares_of_the_lowest_empty_state_percent": {"O 2p": 72, "H 1s": 3, "P 3p": 2, "the rest": 23}}, "structure": {"cell": {"a": 7.896, "b": 4.956, "c": 13.375, "beta": 112}, "sites": [["Li", "4e", 0.0069, 0.0561, 0.3222], ["Li", "4e", 0.3821, 0.5722, 0.2481], ["H", "4e", 0.2189, 0.0452, 0.5167], ["H", "4e", 0.2902, 0.4026, 0.4081], ["H", "4e", 0.2928, 0.6211, 0.9419], ["H", "4e", 0.483, 0.4889, 0.4187], ["P", "4e", 0.1831, 0.0499, 0.1503], ["O", "4e", 0.0664, 0.5719, 0.7056], ["O", "4e", 0.0958, 0.5482, 0.523], ["O", "4e", 0.1871, 0.1434, 0.6514], ["O", "4e", 0.2388, 0.0514, 0.4491], ["O", "4e", 0.3581, 0.5535, 0.3944], ["O", "4e", 0.3718, 0.5767, 0.6831]], "relaxed_in": "r²SCAN", "starting_structure": "a calculated one from the Materials Project"}, "ground_state": {"method": "r²SCAN", "program": "our DFT code", "energy_above_hull_meV_per_atom": 62, "magnetic_order": "none"}, "run_times": {"this_property": ["Our DFT code, r²SCAN single point with density of states (52 atoms, 60 k-points, 440-point k-mesh for the density of states): 68 s on 16 vCPUs (AMD EPYC)."]}}